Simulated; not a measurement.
{"formula": "NaIn(TeO3)2", "space_group": "Pbca", "property": "relaxed structure and ground state", "method": {"name": "MS2", "program": "VASP 6.6.1", "in_general": "The crystal is relaxed with density functional theory in VASP, a plane-wave PAW code, using MS2, a meta-GGA functional, with spin. DFT starts from a learned potential's guess (PET-MAD or PET-OMat) where that lies near the starting structure, and from the starting structure too where the guess goes far. A few collinear magnetic orders are tried wherever a moment survives, and the relaxation keeps the starting symmetry unless such an order lowers it. All this is at 0 K, for perfectly ordered crystals, without zero-point energy, spin–orbit coupling, a Hubbard U or long-range dispersion forces. VASP gives the energies, forces and stresses, and our own optimiser moves the atoms and the cell, with the stress corrected for the finite cutoff. In our tests, runs on one structure settled in states up to 0.17 eV per atom apart, and volumes were up to 8% too small."}, "structure": {"cell": {"a": 8.227, "b": 13.594, "c": 10.686}, "sites": [["Na", "8c", 0.1084, 0.1412, 0.2671], ["In", "8c", 0.2079, 0.0138, 0.0029], ["Te", "8c", 0.032, 0.0829, 0.7197], ["Te", "8c", 0.1504, 0.7449, 0.0163], ["O", "8c", 0.0011, 0.5131, 0.6267], ["O", "8c", 0.0932, 0.7314, 0.6818], ["O", "8c", 0.1016, 0.5329, 0.1342], ["O", "8c", 0.159, 0.1688, 0.0479], ["O", "8c", 0.187, 0.5576, 0.8282], ["O", "8c", 0.2351, 0.1389, 0.4734]], "relaxed_in": "MS2", "starting_structure": "a measured one from the Crystallography Open Database", "before_relaxation": {"space_group": "Pbca", "cell": {"a": 8.265, "b": 13.568, "c": 10.673}, "sites": [["Na", "8c", 0.1225, 0.145, 0.2648], ["In", "8c", 0.2052, 0.013, 0.0023], ["Te", "8c", 0.0307, 0.0799, 0.7187], ["Te", "8c", 0.1513, 0.7446, 0.0192], ["O", "8c", 0.0008, 0.5136, 0.6263], ["O", "8c", 0.1062, 0.7336, 0.6857], ["O", "8c", 0.1076, 0.533, 0.1338], ["O", "8c", 0.1596, 0.1678, 0.0417], ["O", "8c", 0.1824, 0.5548, 0.8313], ["O", "8c", 0.2391, 0.139, 0.4761]]}}, "values": {"volume_Å3_per_atom": 14.94, "density_g_per_cm3": 5.44, "formation_energy_eV_per_atom": -1.376, "band_gap_eV": 3.2, "least_direct_gap_eV": 3.2, "magnetic_order": "none"}, "measured": ["Measured at 298 K: a = 8.265 Å, b = 13.568 Å and c = 10.673 Å (Bae et al., Inorganic Chemistry, 2014; COD 4341254). The relaxed volume is 0.1% smaller. In the measured cell, the relaxed fractional coordinates put every atom within 0.13 Å of its measured place."], "notes_on_the_results": {"notes": ["Relaxed NaIn(TeO₃)₂: space group Pbca, 80 atoms in the primitive cell, 14.94 Å³ per atom, 5.44 g/cm³", "Neighbours: Na has 8 O at 2.41 to 3.14 Å. In has 6 O at 2.12 to 2.21 Å [InO₆ octahedron, angles 77 to 104°]. Te1 and Te2 have 3 O at 1.86 to 1.92 Å [TeO₃ trigonal pyramid]. O1 has 1 Te at 1.92 Å, 2 In at 2.19 and 2.21 Å and 1 Na at 2.73 Å. O2 has 1 Te at 1.86 Å and 2 Na at 2.46 and 3.14 Å. O3 has 1 Te at 1.91 Å, 1 In at 2.12 Å (Te–O–In 116°) and 2 Na at 2.50 and 3.14 Å. O4 and O6 have 1 Te at 1.90 to 1.91 Å, 1 In at 2.15 to 2.20 Å and 1 Na at 2.41 to 2.44 Å. O5 has 1 Te at 1.90 Å, 1 In at 2.14 Å (Te–O–In 132°) and 1 Na at 2.85 Å. The shortest Na–Te distance is 3.26 Å, Na–In 3.41 Å and In–In 3.44 Å.", "Formation energy: −1.376 eV per atom, from bcc Na (space group Im-3m), tetragonal In (space group I4/mmm), trigonal Te (space group P3_121) and O₂ molecules.", "Magnetism: no moments survive from a start with parallel spins.", "Band gap (MS2): 3.20 eV, direct, at Γ."]}, "run_times": {"this_calculation": ["The learned potential PET-MAD, first guess at the structure, which DFT may not use (80 atoms): 17 s on 4 vCPUs (AMD EPYC).", "VASP, MS2 single point, 2 runs (80 atoms): 39 min (8 k-points, spin-polarised, light settings) and 73 min (24 k-points) on 16 vCPUs.", "The learned potential PET-OMat, finite-difference Hessian to precondition DFT's relaxation (80 atoms): 15 s on 4 vCPUs (Intel Xeon).", "VASP, MS2 relaxation (80 atoms, 8 k-points, 4 steps): 50 min on 32 vCPUs (AMD EPYC).", "VASP, MS2 single point with band energies (80 atoms, 12 k-points, bands at 57 k-points): 3.6 h on 16 vCPUs (AMD EPYC).", "Together these used 115 vCPU-hours."]}}